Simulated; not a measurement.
{"formula": "CdZnO2", "space_group": "Pna2_1", "property": "point defect", "of": {"defect": "Cd vacancy"}, "method": {"name": "HSE06 supercell at one k-point, with the atoms held where r²SCAN left them after a search in PBEsol, and corrected for its size", "program": "VASP 6.6.1, with our DFT code for the band gap and the permittivities, and pydefect 0.10.1 for the correction", "known_error": "This sort of defect wasn't checked systematically, but donors' levels deeper than 0.1 eV were 0.3 eV from measured ones on average, and anion vacancies' 0.5 eV; it binds localised holes less deeply than our study in r²SCAN, by up to 2 eV in the widest gaps."}, "notes": ["Charges from +4 to −2 were calculated, in a supercell of 64 atoms whose images lie 10.6 Å apart. There, at one mean-value k-point, away from Γ, VASP relaxed 36 defect structures with PBEsol, and then, with r²SCAN, the best at each charge that the defect held. A relaxation stops, often at its first step in the second functional, once it is predicted to gain under 4 meV more in the first or 8 meV in the second, and that gain is counted. One that runs out of steps may have up to 50 meV left. The size correction (after Kumagai and Oba) uses a static permittivity of 10.1 to 11.1 by axis, from our DFT code's perturbation theory with r²SCAN. That functional gives this crystal a direct gap of only 0.48 eV, so the permittivity is a rough one, from a coarse k-mesh that avoids the points of high symmetry.", "Only the nearest neighbours are listed, so longer bonds may be left out.", "The remaining notes are on the crystal's structure and ground state.", "The gap of an oxide of Zn, Cd, In or tetravalent Sn in r²SCAN is often half the real one."], "caution": "Some of these results are doubtful; see the notes after them.", "structure": {"cell": {"a": 5.896, "b": 6.891, "c": 5.452}, "sites": [["Cd", "4a", 0.0898, 0.1229, 0], ["Zn", "4a", 0.0765, 0.6266, 0.0028], ["O", "4a", 0.0614, 0.6076, 0.3634], ["O", "4a", 0.1004, 0.1423, 0.4069]], "relaxed_in": "r²SCAN", "starting_structure": "a calculated one from the Alexandria database"}, "values": {"host_band_gap_eV": 1.6, "stable_charges": null, "transition_levels": [{"charges": "+2/+1", "above_valence_band_eV": 0.01, "below_conduction_band_eV": 1.59}, {"charges": "+1/-1", "above_valence_band_eV": null, "below_conduction_band_eV": null}, {"charges": "-1/-2", "above_valence_band_eV": 1.0, "below_conduction_band_eV": 0.6}]}, "ground_state": {"method": "r²SCAN", "program": "our DFT code", "energy_above_hull_meV_per_atom": 41, "magnetic_order": "none"}, "notes_on_the_results": {"notes": ["VASP then ran HSE06 on five of the defect's structures and on the perfect cell, with the atoms held. Those are the states that were stable in r²SCAN or might become so, and the hybrid hasn't tested any other charge. The valence-band top is the perfect cell's highest level, moved by r²SCAN's step from its k-point to the true top, and the gap of 1.6 eV is HSE06's by our DFT code.", "The study in r²SCAN has these doubts. The closed shell at a charge of 0 came out unstable beside a stable open one, from whose structure it wasn't started. So a lower form or spin of it may have been missed, and its energy and levels aren't settled. That charge may be the lowest in mid-gap, so the energy there isn't settled. The hybrid ran only on its structures, so a level beside a charge of 0 isn't settled here either.", "As the Fermi level rises through the gap, the defect's charge seems to go from +2 to +1, then −1, then −2. (+2/+1) lies 0.01 eV above the valence-band top and 1.59 eV below the conduction-band bottom. (+1/−1) isn't settled, and came out 0.81 eV above the valence-band top and 0.79 eV below the conduction-band bottom. It takes more than one electron at once (negative U), and there the charge 0 lies 0.22 eV higher. (−1/−2) lies 1.00 eV above the valence-band top and 0.60 eV below the conduction-band bottom.", "Counting from the valence-band top, the study from r²SCAN's energies, in the same gap, has (+1/−1) unsettled at 0.62 eV; (−1/−2) at 1.06 eV. That study's energy at a charge of −1 isn't plain r²SCAN's, whose self-interaction tends to spread a carrier. The trapped hole's energy is taken from its orbital, as calculated in the same structure without that carrier. Not all of that study's levels are settled.", "At a charge of −2, its 4 nearest O (at first 2.19 to 2.22 Å away) move by 0.1 to 0.5 Å outwards. At a charge of −1, with one unpaired electron and 71% of the atoms' spin on one O, its 4 nearest O (at first 2.19 to 2.22 Å away) move by 0.1 to 0.4 Å outwards. At a charge of +1, with one unpaired electron and 95% of the atoms' spin on two O, one O atom nearby moves 1.4 Å, and then has 1 O at 1.33 Å, while one other O atom moves 0.9 Å. At a charge of +2, one O atom nearby moves 2.5 Å, into the empty site, and then has 2 O at 1.48 to 1.51 Å.", "At a charge of +2, HSE06 leaves a force of 1.3 eV/Å, net of any in the perfect cell, on an atom, so that state might gain up to some tenths of an eV by relaxing. With self-interaction taken out, the study in r²SCAN traps a hole 1.06 eV from the valence-band top, at a charge of −1. Methods can differ by half an eV or more on such a carrier, even on one structure.", "At a charge of 0 or above, the vacancy's holes can bond the anions around it in many ways. So further starting structures brought those anions together, or moved one towards the empty site. The most promising new structures, if any, were also relaxed in r²SCAN, and count where it finds them clearly lower. A still lower one isn't ruled out. That near the valence-band top, and at so high a charge, (+2/+1) may not lie in the gap at all, given the error of the correction for the cell's size.", "The remaining notes are on the crystal's structure and ground state.", "Learned potentials relaxed some other structures of this formula and put them higher, and DFT didn't calculate them, so one may still be lower."]}, "run_times": {"this_property": ["Our DFT code, r²SCAN single point (16 atoms, 48 k-points): 11 s on 4 vCPUs (AMD EPYC).", "Our DFT code, HSE06 single point (16 atoms, 90 k-points): 1.8 min on 16 vCPUs (AMD EPYC).", "Our DFT code, r²SCAN single point with band energies (16 atoms, 108 k-points, bands at 4 k-points): 20 s on 4 vCPUs (AMD EPYC).", "Our DFT code, r²SCAN DFPT permittivity and Born charges with their ground state (16 atoms, 32 k-points): 2.6 min on 16 vCPUs (AMD EPYC).", "Our DFT code, r²SCAN DFPT Γ-point phonons with their ground state (16 atoms, 32 k-points): 14 min on 16 vCPUs (AMD EPYC).", "pydefect, finite-size charge corrections, 48 runs: 2 to 4 s each on 4 vCPUs, summing to 1.9 min.", "Its runs, timed or not, include those on the perfect crystal, and the semilocal search for the defect's structures."]}}